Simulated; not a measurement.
{"formula": "Sc3PdGe3", "space_group": "C2/m", "property": "relaxed structure and formation energy", "method": {"name": "r²SCAN", "program": "dft", "known_error": "On alloys and other crystals with few anions or none in our tests, it missed measured formation enthalpies by 0.05 eV per atom and volumes by 1.5% on average. Its competing phases and elements may have used any of our builds. Put on one zero, their energies agreed within 0.13 meV per atom in nine of ten, but about one magnetic run in fifty ended in another state."}, "notes": ["A learned potential took the relaxation's first steps, and DFT finished it. No distortion of lower symmetry was looked for, except any that an order of spins or orbitals brings, so the crystal may be unstable against one.", "The hull is built from a list of measured and predicted phases of these elements, in the same method. Most of those were relaxed by a learned potential and then loosely by DFT, which in a few left the potential's cell as it was.", "In our tests the cohesive energies of 22 transition metals missed by 0.4 eV per atom on average, and a compound carries its elements' errors in proportion.", "The states at the Fermi level are averaged over about 0.1 eV.", "A label such as Sc1 counts that element's sites, in the structure's order.", "The formation energy is relative to hcp Sc (ferromagnetic in r²SCAN, unlike the real metal; the moments lower that metal by about 40 meV per Sc atom), fcc Pd (ferromagnetic in r²SCAN, unlike the real metal; the moments lower that metal by about 10 meV per Pd atom) and diamond Ge.", "Our list of phases has no other structure of this formula, so none was compared."], "structure": {"cell": {"a": 10.199, "b": 4.09, "c": 13.136, "beta": 109.54}, "sites": [["Sc", "4i", 0.024, 0, 0.3768], ["Sc", "4i", 0.1001, 0, 0.9225], ["Sc", "4i", 0.2343, 0, 0.225], ["Pd", "4i", 0.2639, 0, 0.5996], ["Ge", "4i", 0.3731, 0, 0.9246], ["Ge", "4i", 0.3757, 0, 0.4471], ["Ge", "4i", 0.4791, 0, 0.7692]], "relaxed_in": "r²SCAN", "before_relaxation": {"source": "a calculated one from the Alexandria database", "space_group": "C2/m", "cell": {"a": 10.243, "b": 4.115, "c": 13.165, "beta": 109.37}, "sites": [["Sc", "4i", 0.0236, 0, 0.3767], ["Sc", "4i", 0.1001, 0, 0.9223], ["Sc", "4i", 0.2332, 0, 0.2243], ["Pd", "4i", 0.2646, 0, 0.6001], ["Ge", "4i", 0.3734, 0, 0.9253], ["Ge", "4i", 0.3757, 0, 0.4462], ["Ge", "4i", 0.4809, 0, 0.7695]]}}, "values": {"formation_energy_eV_per_atom": -0.917, "energy_above_hull_meV_per_atom": 11, "cohesive_energy_eV_per_atom": 4.89, "band_gap_eV": 0.0, "states_at_fermi_level_per_eV_per_atom": 0.41, "unenhanced_sommerfeld_coefficient_mJ_per_K2_per_mol_of_atoms": 0.96, "density_g_per_cm3": 5.91, "volume_Å3_per_atom": 18.44, "magnetic_order": "none", "dimensions_of_bonding": 3, "is_polar": false, "nearest_neighbours_Å": {"Ge–Ge": 2.45, "Pd–Ge": 2.45, "Sc–Ge": 2.78}, "neighbours": {"Sc1": "6 Ge (2 at 2.80, 2 at 2.87 and 2 at 3.00 Å), 4 Pd (2 at 2.92, 1 at 3.05 and 1 at 3.12 Å) and 5 Sc at 3.38 to 3.71 Å [1 more Ge at 3.39 Å]", "Sc2": "7 Ge at 2.78 to 3.10 Å and 8 Sc at 3.31 to 3.74 Å", "Sc3": "6 Ge (3 at 2.79, 1 at 2.90 and 2 at 3.01 Å), 2 Pd at 3.08 Å and 6 Sc (1 at 3.31, 1 at 3.38 and 4 at 3.60 Å)", "Pd": "4 Ge (2 at 2.45, 1 at 2.55 and 1 at 2.62 Å) and 6 Sc at 2.92 to 3.12 Å", "Ge1": "2 Ge at 2.61 and 2.68 Å and 7 Sc at 2.78 to 3.10 Å", "Ge2": "3 Pd (2 at 2.45 and 1 at 2.62 Å), 1 Ge at 2.45 Å and 5 Sc (1 at 2.79, 2 at 2.87 and 2 at 3.00 Å)", "Ge3": "1 Pd at 2.55 Å, 1 Ge at 2.61 Å and 7 Sc at 2.80 to 3.01 Å"}, "shortest_distances_of_other_pairs_Å": {"Pd–Pd": 3.26}, "lowest_mixture_of_other_formulas": [{"formula": "ScGe", "space_group": "Cmcm", "share_of_atoms": 0.571, "formation_energy_eV_per_atom": -0.895, "structure_is_from": "the Materials Project"}, {"formula": "ScPdGe", "space_group": "P-62m", "share_of_atoms": 0.429, "formation_energy_eV_per_atom": -0.973, "structure_is_from": "the Materials Project"}], "energy_above_that_mixture_meV_per_atom": 11}, "notes_on_the_results": {"notes": ["No lower state came from starting with parallel spins."]}, "run_times": {"relaxation_and_ground_state": ["The learned potential PET-MAD, first guess at the structure, which DFT may not use (14 atoms): 9 s on 4 vCPUs (AMD EPYC).", "r²SCAN single point, 2 runs (14 atoms): 18 s (144 k-points, light settings) and 20 s (36 k-points, spin-polarised) on 4 vCPUs (AMD EPYC).", "r²SCAN single point, 3 runs (14 atoms): from 12 s (144 k-points, spin-polarised, light settings) to 17 s (400 k-points) on 16 vCPUs (AMD EPYC), summing to 42 s.", "r²SCAN relaxation (14 atoms, 144 k-points, 6 steps): 18 s on 16 vCPUs (AMD EPYC).", "r²SCAN single point with band energies (14 atoms, 200 k-points, bands at 253 k-points): 24 s on 16 vCPUs (AMD EPYC).", "Together these used 26 vCPU-minutes."]}}